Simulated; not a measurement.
{"material": "amorphous Sb₅₇Se₃₀Te₁₃", "family": "selector and phase-change alloys", "design": {"base": "Sb", "second": "Te", "second_percent": 13, "third": "Se", "third_percent": 30, "fourth": null, "fourth_percent": 0}, "nominal_atomic_percent": {"Sb": 57.0, "Se": 30.0, "Te": 13.0}, "method": "One cell of this glass, which learned potentials quenched from the melt and DFT then relaxed. One cell's values scatter about the glass's. The melts were cooled under a load, which was chosen to bring six trial glasses near their measured densities. So fast a quench leaves more disorder than a real glass has, and the composition may really crystallise or unmix. VASP then calculated the cells in r²SCAN+rVV10 at one k-point, without spin. A cell counts as relaxed if no force is over 0.15 eV/Å. A learned potential proposes how the ions follow a strain or a field, and directions in which it slides are pinned. That can leave one cell's modulus a fifth too high. The moduli are Voigt's averages, an upper bound. Neighbours are counted within 0.4 Å of the sum of their covalent radii but not across four-membered rings, and their means are over the atoms. The mean bond length averages each kind of bond's median. The formation energy is from the elements' crystals and molecules, whose runs had their own cutoff and k-meshes, with no correction. The electrons' responses are plain r²SCAN's. The spectrum is of independent electrons on a finer mesh, with the empty bands raised by HSE06's shift. Tauc's line is fitted where α is 100,000 to 400,000 per cm. The index is at 1550 nm, from that spectrum alone. The index leaves out the defects' absorption, below the Tauc gap or under 0.25 eV in r²SCAN. A nearly gapless cell's index can be a fifth from the others'.", "check_against_measurements": {"summary": "Against measurements on chalcogenide films and glasses, this method's mean error, and its root-mean-square error in a change, were: density 3% low and 4% (32 cases, and 1 with no value); Young's modulus 14% low and 20% (32 cases); index 7% high and 11% (18 cases); dielectric constant κ 4% high and 24% (8 cases, and 2 with no value); Tauc gap 22% low and 29% (27 cases). Over amorphous materials of all sorts, they were 1% high and 2% for 50 bond lengths, and 1% high and 13% for 53 coordination numbers. Between like materials the Tauc gap did no better than predicting no change. There were too few cases to judge dielectric constant κ. No formation energy or thermal conductivity was compared.", "properties": {"density": {"bar": "met", "least_change_taken_as_resolved": "10%"}, "Young's modulus": {"bar": "missed, with an error in a change of 20%, against a bar of 13% and 44% for predicting no change", "least_change_taken_as_resolved": "22%"}, "refractive index": {"bar": "missed, with an error in a change of 11%, against a bar of 3.5% and 22% for predicting no change", "least_change_taken_as_resolved": "13%"}, "mean bond length": {"bar": "missed, with an error in a change of 2.7% among films, against a bar of 2% and 22% for predicting no change", "least_change_taken_as_resolved": "4%"}, "mean coordination number": {"bar": "missed, with an error in a change of 13% (15% among films), against a bar of 10% and 69% for predicting no change", "least_change_taken_as_resolved": "17%"}}, "failed": {"Tauc gap, between like materials": "an error in a change of 29%, against a bar of 9% and 24% for predicting no change"}}, "atoms_in_the_cell": {"Sb": 58, "Se": 30, "Te": 13}, "density_g_per_cm3": 5.76, "youngs_modulus_gpa": 25.323, "mean_coordination": 2.752, "mean_bond_length_angstrom": 2.792, "formation_energy_ev_per_atom": -0.044, "refractive_index": 4.849, "tauc_gap_ev": 0.595, "bulk_modulus_gpa": 21.795, "shear_modulus_gpa": 9.692, "hse06_gap_between_levels_at_gamma_ev": 0.77, "failures": ["It gave no response to a field. The electrons didn't reach self-consistency."], "structure_from_the_learned_potential": {"cubic_cell_side_angstrom": 14.568, "positions_angstrom": {"Sb": [[2.358, 0.848, 8.371], [10.73, 5.576, 1.981], [14.249, 6.938, 11.803], [3.321, 9.611, 12.467], [5.306, 4.721, 11.001], [0.571, 13.065, 12.127], [13.737, 9.108, 14.231], [7.382, 3.308, 9.569], [6.62, 0.518, 0.498], [11.301, 3.866, 14.287], [11.64, 9.499, 1.679], [10.715, 11.785, 13.803], [0.61, 10.534, 10.636], [2.599, 7.735, 8.941], [0.616, 9.101, 6.733], [13.569, 14.389, 10.129], [14.038, 4.902, 13.921], [12.83, 7.239, 3.155], [2.592, 6.884, 11.682], [11.937, 13.483, 5.622], [8.549, 6.18, 8.487], [4.69, 5.785, 6.417], [0.308, 2.935, 11.977], [3.98, 14.081, 4.81], [12.34, 1.543, 12.08], [6.166, 10.001, 8.052], [7.774, 10.086, 13.239], [0.202, 0.108, 3.367], [6.606, 11.444, 0.964], [6.065, 7.416, 0.317], [10.857, 6.966, 11.884], [9.749, 13.684, 11.881], [11.751, 5.567, 9.161], [0.454, 2.804, 5.17], [8.426, 11.444, 4.736], [9.443, 4.404, 12.135], [8.216, 5.097, 5.787], [6.427, 0.58, 10.348], [4.066, 5.45, 3.205], [12.182, 4.4, 6.458], [5.829, 3.536, 13.645], [5.596, 7.246, 8.76], [7.996, 1.012, 4.768], [1.716, 9.263, 2.836], [8.735, 10.547, 9.326], [7.328, 12.18, 11.322], [2.26, 5.086, 7.848], [14.157, 2.014, 1.229], [4.105, 1.058, 12.021], [10.115, 8.327, 7.263], [11.436, 12.442, 9.897], [3.421, 2.131, 1.261], [5.589, 9.155, 3.623], [13.995, 11.353, 8.105], [13.416, 12.306, 2.167], [10.653, 1.553, 1.641], [3.096, 10.603, 6.542], [10.543, 14.369, 7.99]], "Se": [[11.01, 2.912, 10.343], [6.234, 13.884, 3.522], [7.693, 1.639, 12.898], [2.814, 2.208, 6.028], [5.747, 8.634, 12.155], [3.306, 3.212, 10.4], [6.431, 6.657, 3.034], [8.295, 9.849, 2.489], [12.471, 13.566, 0.082], [7.423, 9.204, 5.906], [1.481, 3.561, 2.227], [8.752, 8.048, 10.825], [14.271, 5.086, 9.897], [12.433, 8.078, 8.424], [3.526, 8.187, 5.165], [7.72, 5.168, 14.335], [1.293, 1.169, 13.854], [10.431, 6.801, 5.137], [2.766, 13.748, 10.794], [10.047, 14.11, 3.861], [3.512, 11.534, 4.128], [13.569, 2.268, 7.296], [8.556, 13.394, 0.826], [14.29, 10.051, 4.349], [12.419, 10.413, 12.299], [0.549, 7.177, 1.71], [5.02, 3.054, 3.233], [2.644, 14.346, 2.394], [3.235, 10.619, 10.051], [4.39, 9.425, 1.167]], "Te": [[1.269, 13.166, 6.855], [6.035, 3.277, 7.065], [8.247, 2.754, 2.488], [0.603, 5.714, 5.641], [4.911, 14.233, 7.997], [4.729, 13.265, 13.882], [9.756, 2.923, 6.709], [8.142, 13.008, 7.507], [0.988, 11.164, 0.639], [9.972, 7.745, 0.105], [11.124, 10.775, 5.323], [12.19, 3.215, 3.38], [3.748, 5.757, 0.227]]}}, "structure_relaxed_by_dft": {"cubic_cell_side_angstrom": 14.732, "positions_angstrom": {"Sb": [[2.41, 0.877, 8.396], [10.962, 5.611, 2.076], [14.429, 6.876, 11.923], [3.257, 9.592, 12.686], [5.429, 4.62, 11.103], [0.576, 13.279, 12.182], [13.845, 9.176, 14.462], [7.48, 3.147, 9.693], [6.7, 0.5, 0.428], [11.364, 3.999, 14.428], [11.754, 9.531, 1.776], [10.837, 11.967, 14.041], [0.599, 10.737, 10.702], [2.583, 7.897, 8.972], [0.634, 9.314, 6.783], [13.651, 14.597, 10.253], [14.167, 4.924, 14.168], [13.063, 7.336, 3.266], [2.587, 6.915, 11.656], [11.925, 13.72, 5.644], [8.67, 6.177, 8.531], [4.819, 5.908, 6.482], [0.437, 3.016, 12.247], [4.015, 14.291, 4.803], [12.62, 1.587, 12.299], [6.321, 9.983, 8.063], [7.662, 10.177, 13.503], [0.254, 0.077, 3.379], [6.462, 11.56, 1.023], [6.138, 7.44, 0.366], [10.981, 7.32, 12.152], [9.801, 13.74, 12.024], [11.982, 5.631, 9.223], [0.452, 2.817, 5.319], [8.437, 11.515, 4.71], [9.663, 4.606, 12.16], [8.415, 5.1, 5.873], [6.459, 0.47, 10.342], [3.988, 5.579, 3.138], [12.403, 4.534, 6.509], [6.007, 3.478, 13.742], [5.862, 7.233, 8.847], [8.106, 1.133, 4.744], [1.735, 9.435, 2.941], [8.801, 10.643, 9.503], [7.359, 12.239, 11.507], [2.407, 5.228, 7.9], [14.343, 1.939, 1.217], [4.144, 1.082, 12.039], [10.245, 8.374, 7.435], [11.571, 12.585, 10.03], [3.423, 2.204, 1.275], [5.638, 9.227, 3.696], [14.173, 11.569, 8.191], [13.518, 12.479, 2.225], [10.597, 1.631, 1.443], [3.153, 10.793, 6.646], [10.553, 14.495, 8.114]], "Se": [[11.222, 2.931, 10.586], [6.282, 14.211, 3.522], [7.833, 1.646, 12.981], [2.854, 2.226, 6.066], [5.715, 8.747, 12.385], [3.433, 3.129, 10.363], [6.406, 6.714, 3.078], [8.327, 9.934, 2.49], [12.572, 13.783, 0.117], [7.634, 9.225, 5.932], [1.435, 3.534, 2.252], [8.881, 8.2, 10.966], [14.428, 5.01, 10.081], [12.589, 8.139, 8.654], [3.518, 8.34, 5.239], [7.8, 5.259, 14.347], [1.495, 1.215, 14.02], [10.63, 6.842, 5.295], [2.753, 13.953, 10.845], [10.045, 14.266, 3.859], [3.557, 11.691, 4.217], [13.781, 2.401, 7.483], [8.523, 13.451, 0.849], [14.44, 10.312, 4.378], [12.544, 10.557, 12.576], [0.598, 7.276, 1.852], [4.947, 3.217, 3.347], [2.681, 14.514, 2.373], [3.226, 10.767, 10.359], [4.402, 9.447, 1.247]], "Te": [[1.312, 13.331, 6.908], [6.193, 3.362, 7.141], [8.286, 2.879, 2.463], [0.771, 5.689, 5.668], [4.959, 14.39, 7.992], [4.74, 13.444, 14.066], [10.057, 2.91, 6.675], [8.211, 13.089, 7.573], [0.87, 11.278, 0.67], [10.042, 7.811, 0.195], [11.191, 11.008, 5.223], [12.323, 3.011, 3.28], [3.816, 5.761, 0.183]]}}, "run_times": ["melt and quench on a learned NEP in LAMMPS, and an anneal on PET-MAD-S 1.6, 6 runs (99 to 101 atoms): 722 to 980 s each on 4 vCPUs (AMD EPYC).", "r²SCAN+rVV10 relaxation in VASP, 5 runs (99 to 101 atoms): 538 to 1,158 s each on 16 vCPUs (AMD EPYC, Intel Xeon).", "a step, with no result, 3 runs: 87 to 5,102 s each on 16 vCPUs (AMD EPYC, Intel Xeon).", "r²SCAN+rVV10 elastic constants in VASP, 5 runs (99 to 101 atoms): 733 to 1,455 s each on 16 vCPUs (AMD EPYC).", "HSE06 levels in VASP, 3 runs (99 to 101 atoms): 104 to 187 s each on 16 vCPUs (AMD EPYC).", "r²SCAN optical spectrum in VASP, 3 runs (99 to 101 atoms): 414 to 668 s each on 16 vCPUs (AMD EPYC, Intel Xeon)."]}